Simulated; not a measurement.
{"formula": "Pd12Ga3Sn", "space_group": "P4/mmm", "property": "optical response and colour of a metal", "method": {"name": "r²SCAN", "program": "dft", "known_error": "In our tests on 21 metals, its reflectance near 633 nm missed the measured one by 4 percentage points in the median, but by 19 to 28 in copper, TiN and AuAl₂, and in an earlier test by 38 in VN."}, "notes": ["The spectrum is that of independent particles, without local fields or spin–orbit coupling. The free electrons' damping isn't calculated, but taken as 0.1 eV. The transitions between bands are smeared by 0.1 eV, and their lifetimes, which would smooth peaks and dips, are left out.", "A reflectance is a flat surface's at normal incidence, and the colour is that of its mirror reflection in daylight. They and ε are means over polarisations. The film is free-standing and has that mean ε, and the sunlight is AM1.5G. The sphere is far smaller than the wavelength, and a value for a range is a mean over photon energy.", "The lowest plasmon is taken as the first energy at which ε₁ rises through zero with an ε₂ under 2, or under 5 if that zero is sharp."], "values": {"unscreened_plasma_energy_of_free_electrons_eV": 4.05, "least_unscreened_plasma_energy_over_polarisations_eV": 3.7, "polarisation_of_plasmon_and_onset": "across c", "lowest_plasmon_eV": null, "interband_onset_eV": null, "reflectance_percent": {"450 nm": 62, "550 nm": 65, "633 nm": 66, "650 nm": 66}, "permittivity_at_633_nm": {"ε1": -7.7, "ε2": 35}, "interband_ε2": {"0.5 eV": 36, "0.75 eV": 23, "1 eV": 22, "1.25 eV": 30, "1.5 eV": 35, "2 eV": 33, "3 eV": 13, "5 eV": 5.3}, "plasmonic_quality_−ε1/ε2_at_633_nm": 0.22, "colour_CIELAB": {"L*": 85, "a*": 0, "b*": 2, "C*": 2}, "sunlight_absorbed_by_an_opaque_piece_percent": 38, "daylight_through_a_10_nm_film_percent": 15, "width_of_hyperbolic_range_eV": 0.0, "absorption_of_a_small_sphere_in_water_um2_per_um3": {"400 to 700 nm": 13, "700 to 1350 nm": 3.7}, "mean_interband_ε2_from_800_to_2500_nm": 28}, "structure": {"cell": {"a": 3.934, "c": 15.516}, "sites": [["Pd", "1a", 0, 0, 0], ["Pd", "1b", 0, 0, 0.5], ["Pd", "2g", 0, 0, 0.2455], ["Pd", "4i", 0, 0.5, 0.1224], ["Pd", "4i", 0, 0.5, 0.3683], ["Ga", "1c", 0.5, 0.5, 0], ["Ga", "2h", 0.5, 0.5, 0.2445], ["Sn", "1d", 0.5, 0.5, 0.5]], "relaxed_in": "r²SCAN", "starting_structure": "a calculated one from the Alexandria database"}, "ground_state": {"method": "r²SCAN", "program": "dft", "energy_above_hull_meV_per_atom": 51, "magnetic_order": "none"}, "notes_on_the_results": {"notes": ["The free electrons' plasma energy is 4.05 eV (4.2 across c and 3.7 along c). The plasmon is given for light polarised across c, where the crystal conducts best. That polarisation's ε₁ first rises through zero at 0.87 eV, but with an ε₂ of 25 that is too damped to count as a plasmon. That polarisation has no plasmon up to 24 eV.", "Up to 8 eV, the mean ε₂ of the transitions between bands has a local peak of 42 at 1.7 eV. For light polarised across c, the ε₂ of the transitions between bands is already over 1 at 0.3 eV, the lowest energy that is looked at, so no onset is given.", "The absorption of a small sphere of it in water has no strong, clear peak between 0.5 and 5 eV, but rises to 97 μm² per μm³ by 5 eV. The sphere's plasmon needs ε₁ near −3.5 and a small ε₂.", "From 0.88 eV to 0.96 eV, ε₁ is negative for one polarisation and positive for another. But to count as hyperbolic it has to be larger in size than ε₂ in both, and no such range is 0.05 eV wide. Within that stretch it comes nearest at 0.93 eV, where ε is 3.6 + 25i across c and −2.8 + 23i along c."]}, "run_times": {"this_property": ["r²SCAN single point with independent-particle optics (16 atoms, 256 k-points, 128-point k-mesh for the optics, 269 bands, k·p interpolation between the k-points): 5.2 min on 4 vCPUs (Intel Xeon)."]}}